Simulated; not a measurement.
{"material": "amorphous Si₆₆Ti₂₅Sr₉ oxide", "nominal_atomic_percent": {"O": 65.64, "Si": 22.68, "Sr": 3.09, "Ti": 8.59}, "how_its_cells_were_made": "The learned potential PET-MAD-S 1.6 cooled 6 melts of about 100 atoms (starting temperature 3800 to 4300 K) at 83 to 94 K/ps, with its pressure corrected to DFT's, to 45% of their starting temperature, and then to 300 K in a few ps. VASP, in r²SCAN+rVV10 without spin, then relaxed each glass's atoms and volume at 0 K. Springs kept the hot anions from pairing. So fast a quench leaves more disorder than a real glass has, and the composition may really crystallise or unmix.", "cell": "Number 1 of 6. One cell's values scatter about the glass's.", "atoms_in_the_cell": {"O": 67, "Si": 23, "Sr": 3, "Ti": 9}, "structure": {"method": "A learned potential's quench, last relaxed in r²SCAN+rVV10 by our DFT code.", "cubic_cell_side_angstrom": 11.372, "positions_angstrom": {"O": [[5.16, 7.02, 4.82], [2.38, 11.16, 2.29], [6.31, 2.2, 2.73], [0.38, 9.02, 6.24], [3.06, 8.18, 0.84], [2.95, 3.14, 10.48], [8.43, 3.63, 7.66], [3.16, 5.45, 0.35], [2.91, 7.12, 9.56], [1.55, 8.43, 3.43], [10.46, 2.77, 3.24], [2.39, 10.47, 5.2], [0.37, 7.43, 0.84], [10.03, 7.71, 3.35], [7.71, 6.38, 8.41], [6.1, 4.67, 7.06], [9.23, 2.23, 9.73], [2.62, 0.03, 10.6], [9.15, 5.25, 3.14], [6.72, 4.38, 1.34], [5.22, 4.54, 3.68], [7.07, 11.29, 8.78], [9.35, 10.95, 9.92], [9.13, 0.73, 4.16], [4.31, 3.38, 1.48], [0.97, 3.89, 5.18], [8.97, 1.43, 1.57], [0.8, 1.53, 6.08], [6.76, 2.19, 11.28], [7.35, 7.17, 3.34], [6.18, 2.32, 8.03], [1.93, 4.98, 7.37], [2.83, 8.6, 7.03], [1.57, 10.88, 7.66], [0.54, 5.57, 2.87], [11.29, 0.46, 2.5], [8.98, 6.98, 1.13], [7.96, 4.37, 10.24], [10.67, 0.91, 8.01], [3.0, 5.6, 4.85], [4.6, 0.77, 9.13], [7.34, 2.58, 5.61], [7.32, 6.8, 5.96], [9.75, 7.39, 7.03], [1.66, 1.96, 8.64], [5.46, 0.14, 6.64], [0.81, 5.74, 10.46], [0.55, 6.43, 5.65], [4.23, 9.19, 3.07], [6.88, 10.85, 1.74], [0.58, 7.15, 8.15], [6.76, 9.24, 4.9], [5.25, 7.04, 7.78], [1.85, 1.92, 3.69], [4.15, 6.59, 2.54], [7.29, 9.59, 10.81], [9.76, 7.12, 9.76], [0.03, 1.03, 10.55], [1.58, 2.02, 1.08], [5.69, 8.42, 1.11], [4.25, 9.56, 9.32], [3.23, 2.68, 5.91], [10.44, 4.49, 8.86], [5.02, 10.82, 0.06], [10.32, 4.71, 0.66], [5.27, 4.26, 10.53], [8.32, 8.97, 8.5]], "Si": [[1.86, 2.47, 5.2], [1.69, 5.24, 5.74], [9.92, 1.24, 2.89], [8.79, 6.81, 2.75], [6.66, 7.7, 4.75], [5.64, 3.67, 2.39], [6.73, 3.83, 11.15], [6.97, 3.27, 6.97], [1.81, 9.76, 6.52], [6.22, 9.87, 0.61], [3.88, 4.03, 0.06], [0.9, 0.99, 7.62], [1.42, 1.09, 2.38], [4.09, 10.96, 10.12], [9.03, 3.73, 9.17], [11.32, 7.53, 6.7], [4.3, 8.07, 1.89], [8.9, 7.47, 8.42], [6.56, 6.24, 7.26], [5.84, 0.68, 8.04], [10.15, 0.92, 9.58], [4.36, 5.91, 4.0], [7.99, 10.19, 9.49]], "Sr": [[3.8, 3.26, 8.09], [9.78, 2.51, 5.7], [6.71, 0.17, 4.67]], "Ti": [[0.65, 5.46, 8.72], [2.22, 6.87, 11.22], [3.89, 8.07, 8.38], [10.31, 6.44, 11.37], [7.2, 1.27, 1.4], [2.63, 9.87, 3.51], [10.57, 4.41, 2.42], [0.32, 7.36, 2.72], [1.75, 1.61, 10.64]]}}, "density": {"method": "The volume that VASP's r²SCAN+rVV10 gave after the learned potential's quench.", "known_error": "It was 4% from the measured density (root mean square) in 45 oxide glasses and dense films.", "g_per_cm3": 2.72}, "thermal_conductivity": {"method": "Calculated by the harmonic theory of Allen and Feldman, in r²SCAN+rVV10 without spin, by our plane-wave PAW DFT code. That relaxed the cell's atoms again at its volume, to 0.003 eV/Å, and found its force constants by perturbation theory, at 500 eV and Γ. They were interpolated to 4×4×4 wavevectors, with the long-ranged forces of the Born charges. A mode's diffusivity sums its couplings to the others by the heat flux, and we gave that sum's delta function a Gaussian's standard deviation of 1.3 meV, which is four spacings of the lower half of the modes. The modes have Bose–Einstein statistics, and the structure is frozen at every temperature. Anharmonicity, the long free paths of sound waves, any electrons' heat and a film's interfaces are left out.", "known_error": "It usually reads low, and it failed its check on films. For about 55 bulk oxide glasses at room temperature, it gave a median 0.8 of the measured value, and 0.65 to 1.1 for eight in ten. About a quarter of those were measured as diffusivities, which we multiplied by our own heat capacities. For 19 oxide and nitride films the median was 0.8 too, but that range was 0.5 to 1.6, and it predicted the changes between one laboratory's films no better than assuming none. In–Zn and In–Ga–Zn oxides read 0.45 to 0.75, and no oxide of Hf or Zr could be checked. Other temperatures are nearly unchecked, and the cold values can be much lower still, as Si₃N₄'s was at 100 K.", "at_300_k_w_per_m_k": 0.761, "along_x_y_and_z_at_300_k_w_per_m_k": [0.802, 0.765, 0.717], "by_temperature_w_per_m_k": {"100 K": 0.413, "150 K": 0.55, "200 K": 0.642, "250 K": 0.71, "300 K": 0.761, "400 K": 0.834, "500 K": 0.881, "600 K": 0.911}}, "dielectric_response": {"method": "Perturbation theory in r²SCAN+rVV10 by our DFT code, on a shifted 2×2×2 mesh, with the ions' part from the harmonic modes at Γ. One soft mode can dominate that part in a cell.", "known_error": "These weren't themselves checked against measurements. In 356 oxide cells both constants were a median 2% above those of a method in VASP, whose static constant erred by about 25% against measured oxides. That one was 1.6 to 1.8 times too high for five of nine films with much La or Zr, and only 0.4 to 0.6 of the four highest measured constants, those of Nb₂O₅, SrTa₂O₆, LaLuO₃ and a bismuth borate.", "electronic_dielectric_constant": 2.71, "static_dielectric_constant": 6.05, "mean_born_charges_e": {"O": -1.81, "Si": 3.43, "Sr": 2.47, "Ti": 3.9}}, "run_times": ["r²SCAN+rVV10 relaxation, perturbation theory with a field and Allen–Feldman sums in our DFT code (102 atoms): 362 s on 16 vCPUs (AMD EPYC)."]}